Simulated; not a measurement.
{"formula": "NH4LiSO4", "space_group": "Pna2_1", "property": "relaxed structure and formation energy", "method": {"name": "r²SCAN", "program": "dft", "known_error": "On oxides and halides in our tests, it missed measured formation enthalpies by 0.07 eV per atom and volumes by 1% on average. Its competing phases and elements may have used any of our builds. Put on one zero, their energies agreed within 0.13 meV per atom in nine of ten, but about one magnetic run in fifty ended in another state."}, "notes": ["A learned potential took the relaxation's first steps, and DFT finished it. No distortion of lower symmetry was looked for, except any that an order of spins or orbitals brings, so the crystal may be unstable against one.", "The hull is built from a list of measured and predicted phases of these elements, in the same method. Most of those were relaxed by a learned potential and then loosely by DFT, which in a few left the potential's cell as it was.", "The formation energy leaves out zero-point energy, which matters with so much hydrogen, and in our tests those of compounds rich in N–H bonds lay 0.06 to 0.19 eV per atom below their measured enthalpies.", "A label such as H1 counts that element's sites, in the structure's order.", "The gap in r²SCAN is typically 20 to 30% too narrow, by our tests."], "structure": {"cell": {"a": 8.744, "b": 9.087, "c": 5.27}, "sites": [["Li", "4a", 0.1827, 0.0876, 0], ["N", "4a", 0.0037, 0.279, 0.4853], ["H", "4a", 0.0089, 0.8229, 0.9063], ["H", "4a", 0.0305, 0.2682, 0.6732], ["H", "4a", 0.093, 0.333, 0.3957], ["H", "4a", 0.0961, 0.6615, 0.9604], ["S", "4a", 0.203, 0.919, 0.4974], ["O", "4a", 0.035, 0.9091, 0.4973], ["O", "4a", 0.2303, 0.2825, 0.8949], ["O", "4a", 0.2422, 0.4426, 0.2619], ["O", "4a", 0.2479, 0.5461, 0.8393]], "relaxed_in": "r²SCAN", "before_relaxation": {"source": "a calculated one from the Materials Project", "space_group": "Pna2_1", "cell": {"a": 8.887, "b": 9.309, "c": 5.307}, "sites": [["Li", "4a", 0.179, 0.0867, 0], ["N", "4a", 0.0007, 0.2863, 0.4795], ["H", "4a", 0.0124, 0.8112, 0.8906], ["H", "4a", 0.0206, 0.2698, 0.6685], ["H", "4a", 0.0936, 0.3391, 0.4007], ["H", "4a", 0.0962, 0.6519, 0.9506], ["S", "4a", 0.2058, 0.9157, 0.4989], ["O", "4a", 0.0396, 0.9021, 0.4951], ["O", "4a", 0.2241, 0.2831, 0.8987], ["O", "4a", 0.2429, 0.4404, 0.2651], ["O", "4a", 0.2473, 0.5419, 0.8418]]}}, "values": {"formation_energy_eV_per_atom": -1.257, "energy_above_hull_meV_per_atom": 0, "cohesive_energy_eV_per_atom": 3.99, "band_gap_eV": 5.97, "gap_is_direct": true, "least_direct_gap_eV": 5.97, "density_g_per_cm3": 1.92, "volume_Å3_per_atom": 9.52, "magnetic_order": "none", "dimensions_of_bonding": 3, "is_polar": true, "nearest_neighbours_Å": {"N–H": 1.02, "S–O": 1.47, "Li–O": 1.9}, "neighbours": {"Li": "4 O (2 at 1.90 and 2 at 1.93 Å) [LiO₄ tetrahedron, angles 102 to 113°]", "N": "4 H (2 at 1.02, 1 at 1.03 and 1 at 1.04 Å)", "H1": "1 N at 1.02 Å, facing 1 O at 2.30 Å (N–H···O 134°)", "H2": "1 N at 1.02 Å, facing 1 O at 2.11 Å (N–H···O 136°)", "H3 and H4": "1 N at 1.03 to 1.04 Å, facing 1 O at 1.79 to 1.81 Å (N–H···O 165 to 174°)", "S": "4 O (2 at 1.47 and 2 at 1.49 Å)", "O1, O2, O3 and O4": "1 S at 1.47 to 1.49 Å and 1 Li at 1.90 to 1.93 Å"}, "lowest_mixture_of_other_formulas": [{"formula": "(NH4)2SO4", "space_group": "Pna2_1", "share_of_atoms": 0.682, "formation_energy_eV_per_atom": -0.886, "structure_is_from": "the Materials Project"}, {"formula": "Li2SO4", "space_group": "P2_1/c", "share_of_atoms": 0.318, "formation_energy_eV_per_atom": -2.043, "structure_is_from": "the Materials Project"}], "energy_above_that_mixture_meV_per_atom": -2}, "measured": ["Measured: density 1.896 g/cm³ (II, 298 K, X-ray).", "Measured on LiH4SNO4 (Pca21): volume 9.91 Å³/atom (300 K, diffraction).", "Measured on LiH4SNO4 (Pca21): volume 9.75 Å³/atom (120 K, diffraction)."], "notes_on_the_results": {"notes": ["Through its 4 O, Li shares corners with 4 S. Through its 4 O, S shares corners with 4 Li. That count leaves out N.", "The formation energy is relative to bcc Li, N₂ molecules, H₂ molecules, orthorhombic S₈ and O₂ molecules.", "Another structure of this formula, in space group Pca2_1, lies 3 meV per atom below the crystal, which counts as a tie, and its volume is about 3% larger.", "The relaxed crystal is itself among the listed phases, one from the Materials Project, and the Materials Project or the COD lists a sample in its space group.", "No moments survive from a start with parallel spins.", "The band gap is direct, at Γ."]}, "run_times": {"relaxation_and_ground_state": ["The learned potential PET-MAD, first guess at the structure, which DFT may not use (44 atoms): 19 s on 4 vCPUs (Intel Xeon).", "r²SCAN single point (44 atoms, 24 k-points, spin-polarised): 13 s on 16 vCPUs (AMD EPYC).", "r²SCAN relaxation, 2 runs (44 atoms): 18 s (90 k-points, 2 steps) and 35 s (24 k-points, 12 steps) on 16 vCPUs (AMD EPYC).", "r²SCAN single point with band energies (44 atoms, 24 k-points, bands at 35 k-points): 16 s on 16 vCPUs (AMD EPYC).", "r²SCAN single point with band energies (44 atoms, 24 k-points, bands at 4 k-points): 26 s on 4 vCPUs (AMD EPYC).", "Together these used 25 vCPU-minutes."]}}